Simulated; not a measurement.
{"material": "amorphous SiO₂/largely crystalline HfO₂ with an oxide layer of 50% Ca and 50% Mg", "family": "dipole layers between amorphous silica and largely crystalline hafnia", "design": {"dopant": "Mg", "codopant": "Ca", "share": 50}, "added_cations_1e14_per_cm2": {"Ca": 3.63, "Mg": 3.63}, "method": "Learned potentials made this structure. NEP89 quenched the two films, and PET-MAD relaxed them, and then, with every mass set to 25 u, melted the middle of the stack at 5000 K, held it at 3200 K for 4.5 ps, cooled it to 1400 K in 9 ps and then to 100 K, and relaxed it. r²SCAN at 500 eV (PAW, Γ point, dipole correction) then relaxed it for up to 12 steps, towards 0.12 eV/Å. Atoms tagged 0 stayed where the potentials put them, and those tagged 2 moved as one body. The undoped stacks' and crystalline oxides' values were calculated beforehand in the DFT code, with the same PAW files. A threshold shift is the vacuum step of a blank, which is the same stack with a layer of HfO₂, less this stack's.", "check_against_measurements": "This method missed its check: for six elements, differences between mean shifts were 0.32 V off, where 0.25 was allowed and predicting no change gives 0.44. That supports a large change's direction, and not its size. The other quantities are unchecked. No measured shift was compared for Ca.", "limits": "There is no silicon channel, gate metal or fixed charge, and the layer was put at the interface by hand. The potentials have no explicit long-range electrostatics. PET-MAD's energies favour large dipoles more than r²SCAN's do, so it probably exaggerates differences between layers. The slab's free faces can set its gap. The melt's height is fixed by an assumed volume for each oxide, which the added thickness mostly repeats.", "note": "This is one small glass. Its step scatters from glass to glass by 0.6 to 1.2 V, depending on the layer, so only the mean of many is a prediction. A state's shares are as the DFT code divides it among the atoms, and another division would give other shares.", "zero_of_the_shifts": "The blank only adds HfO₂ to HfO₂, which should shift nothing, yet its vacuum step lies 0.26 ± 0.05 V from that of the stack with no layer, for an unknown cause. So the zero of these shifts is unsure by about that much, and those from the blank were mostly more negative than the measured ones.", "threshold_shift_of_all_cells_V": {"mean": -0.598, "standard_error": 0.076, "cells": 128, "mean_from_the_stack_with_no_layer": -0.333}, "r2SCAN": {"vacuum_step_hafnia_less_silica_eV": -1.0, "slab_gap_eV": 4.346, "highest_filled_state_shares": {"O": 0.95, "Si": 0.03, "Hf": 0.0, "Mg": 0.01, "Ca": 0.0}, "lowest_empty_state_shares": {"O": 0.4, "Si": 0.0, "Hf": 0.6, "Mg": 0.0, "Ca": 0.0}, "threshold_shift_V": -0.896, "largest_force_left_eV_per_angstrom": 0.678, "dopants": {"Ca": {"effective_coordination_number": 5.42, "oxygen_bond_angstrom": 2.397, "share_of_its_oxygens_on_Si": 0.65, "share_of_its_oxygens_on_Hf": 0.41}, "Mg": {"effective_coordination_number": 3.87, "oxygen_bond_angstrom": 2.005, "share_of_its_oxygens_on_Si": 0.85, "share_of_its_oxygens_on_Hf": 0.15}}, "Si_O_Si_bridges": 41, "oxygens_on_one_Si": 14, "O_O_bonds": 0}, "structure_from_the_learned_potentials": {"cell_angstrom": [10.5, 10.5, 28.0], "elements": "O O O O Si Si O Si Si Si Si O O Si O O O O Si O O O Si O O O Si Si O Si Si Si Si O O O O Si O O O Si O Si O O O O Si O O O O O O Si Si O Si O O O O O Si O O O O Si O O Hf O O O O O O O O O O O O O O Hf O Hf O Hf O O Hf O O O O O Hf Hf O Hf O O O O O Hf O Hf Hf Hf O Hf O Hf O Hf O O O O O O Hf Hf Hf O Hf O O O Hf Hf Hf O O O O Hf Hf O O O Mg O Mg Ca Ca O O Mg Ca O Ca Mg O O", "tags": "1110011010111111010010010010010001010111011110111000001101001110101001011121111211222112221122121211212122222221122212121212111222121121211211121111111111111111", "positions_angstrom": [[1.255, 3.013, 10.388], [9.753, 3.8, 12.026], [8.21, 0.951, 10.65], [1.158, 9.436, 7.128], [10.282, 9.322, 7.934], [6.199, 6.062, 12.631], [3.65, 0.791, 13.289], [3.871, 9.848, 6.442], [0.724, 2.984, 11.948], [7.702, 5.45, 6.394], [4.442, 0.014, 9.241], [0.6, 7.64, 10.434], [1.512, 5.435, 10.938], [7.991, 7.465, 14.666], [2.033, 7.27, 12.65], [6.105, 0.243, 12.134], [6.388, 6.367, 6.195], [10.36, 9.385, 12.129], [8.786, 3.986, 8.787], [4.925, 8.612, 6.272], [10.244, 4.605, 9.036], [4.45, 1.598, 8.764], [5.206, 7.167, 6.955], [8.516, 0.557, 13.218], [5.641, 7.363, 8.52], [8.546, 9.056, 5.354], [1.977, 6.993, 11.086], [4.771, 2.083, 7.251], [7.656, 3.997, 5.659], [1.219, 4.479, 9.676], [1.164, 9.407, 5.516], [3.706, 4.853, 7.851], [9.131, 0.048, 5.757], [4.703, 5.069, 9.156], [3.899, 6.18, 6.915], [7.968, 3.736, 10.129], [9.299, 10.493, 7.387], [8.148, 3.807, 11.73], [4.653, 8.826, 12.595], [3.379, 7.177, 10.208], [9.624, 7.906, 7.474], [9.918, 8.706, 10.746], [9.816, 4.24, 14.886], [7.482, 1.101, 12.037], [5.923, 9.907, 9.333], [0.422, 7.996, 5.108], [3.786, 0.01, 10.727], [5.827, 6.691, 11.1], [4.857, 6.59, 9.768], [3.931, 3.467, 7.019], [6.352, 2.299, 7.118], [4.395, 0.877, 6.207], [0.125, 0.099, 5.051], [2.744, 9.601, 5.258], [3.398, 0.642, 17.312], [10.082, 0.216, 12.958], [9.46, 7.758, 5.838], [8.314, 8.521, 10.686], [7.792, 2.586, 6.465], [8.871, 6.288, 5.618], [7.506, 5.134, 12.373], [7.249, 2.658, 12.416], [4.938, 5.588, 13.46], [8.246, 1.367, 5.475], [4.426, 10.384, 12.25], [8.867, 2.793, 7.676], [0.397, 1.452, 12.326], [2.251, 5.004, 8.549], [7.91, 5.144, 7.999], [8.424, 4.43, 15.59], [3.472, 9.816, 8.03], [10.182, 9.713, 9.47], [2.17, 2.268, 17.422], [2.282, 9.275, 15.43], [1.517, 9.468, 22.946], [8.541, 7.647, 17.481], [0.216, 0.007, 14.424], [5.707, 2.451, 19.021], [3.216, 5.966, 19.22], [6.759, 5.97, 22.949], [5.738, 5.974, 19.203], [8.514, 9.558, 19.179], [1.831, 7.718, 21.13], [9.574, 9.473, 22.897], [9.571, 5.977, 22.904], [6.986, 7.386, 13.31], [6.018, 7.657, 17.286], [5.612, 0.72, 22.518], [4.361, 4.228, 20.936], [8.203, 5.974, 21.427], [5.818, 9.434, 19.002], [4.643, 7.715, 18.857], [4.361, 0.72, 20.931], [7.087, 4.222, 21.134], [7.138, 6.045, 17.753], [7.086, 0.722, 21.133], [2.183, 5.884, 15.282], [4.317, 5.98, 22.894], [8.486, 5.939, 19.355], [3.108, 4.186, 17.279], [5.615, 4.222, 22.521], [4.72, 0.654, 18.838], [7.085, 7.722, 21.136], [4.55, 4.225, 18.821], [1.834, 0.72, 21.129], [9.614, 0.722, 20.943], [9.573, 2.472, 22.898], [6.76, 9.472, 22.949], [1.832, 4.224, 21.124], [2.949, 9.47, 21.413], [4.318, 9.473, 22.886], [9.897, 0.652, 18.756], [2.086, 9.443, 17.489], [0.369, 0.72, 22.524], [9.613, 4.224, 20.944], [5.611, 7.721, 22.522], [0.75, 7.822, 17.058], [0.369, 4.221, 22.525], [7.642, 5.919, 15.434], [0.367, 7.719, 22.528], [3.269, 9.434, 19.261], [1.516, 5.967, 22.948], [0.552, 9.424, 19.025], [1.516, 2.474, 22.94], [6.056, 4.281, 17.36], [6.13, 0.689, 17.225], [7.142, 2.402, 17.535], [2.952, 5.972, 21.416], [8.201, 9.472, 21.425], [4.319, 2.473, 22.885], [9.789, 4.253, 18.924], [6.76, 2.472, 22.945], [8.646, 0.801, 17.181], [3.36, 7.694, 17.286], [8.204, 2.472, 21.424], [9.98, 7.701, 18.784], [2.95, 2.473, 21.411], [8.458, 2.508, 19.216], [0.445, 2.706, 18.453], [9.614, 7.719, 20.943], [0.514, 5.803, 18.563], [2.132, 6.111, 17.249], [7.261, 9.393, 17.421], [4.361, 7.72, 20.933], [1.669, 3.702, 12.994], [3.216, 2.456, 19.276], [2.259, 0.556, 14.578], [1.953, 2.325, 15.464], [7.817, 10.125, 9.387], [3.592, 7.632, 14.218], [9.924, 1.878, 15.452], [9.564, 7.409, 14.33], [0.817, 0.604, 17.229], [6.502, 8.657, 11.697], [0.522, 5.632, 13.573], [7.638, 3.005, 15.572], [3.314, 3.983, 14.421], [0.419, 8.604, 15.12], [7.545, 8.804, 15.438], [8.668, 4.493, 17.257]]}, "structure_after_r2SCAN": {"cell_angstrom": [10.5, 10.5, 28.0], "elements": "O O O O Si Si O Si Si Si Si O O Si O O O O Si O O O Si O O O Si Si O Si Si Si Si O O O O Si O O O Si O Si O O O O Si O O O O O O Si Si O Si O O O O O Si O O O O Si O O Hf O O O O O O O O O O O O O O Hf O Hf O Hf O O Hf O O O O O Hf Hf O Hf O O O O O Hf O Hf Hf Hf O Hf O Hf O Hf O O O O O O Hf Hf Hf O Hf O O O Hf Hf Hf O O O O Hf Hf O O O Mg O Mg Ca Ca O O Mg Ca O Ca Mg O O", "tags": "1110011010111111010010010010010001010111011110111000001101001110101001011121111211222112221122121211212122222221122212121212111222121121211211121111111111111111", "positions_angstrom": [[1.362, 2.88, 10.108], [9.91, 3.298, 11.872], [8.458, 0.719, 10.661], [1.158, 9.436, 7.128], [10.282, 9.322, 7.934], [6.463, 5.717, 12.506], [4.107, 0.622, 13.28], [3.871, 9.848, 6.442], [0.905, 2.564, 11.651], [7.702, 5.45, 6.394], [4.549, -0.0, 9.157], [0.733, 7.446, 10.335], [1.646, 5.258, 11.002], [8.385, 6.996, 14.526], [2.09, 7.175, 12.651], [6.486, -0.168, 12.135], [6.388, 6.367, 6.195], [10.277, 8.975, 12.125], [8.786, 3.986, 8.787], [4.925, 8.612, 6.272], [10.217, 4.641, 9.14], [4.45, 1.598, 8.764], [5.206, 7.167, 6.955], [8.925, 0.531, 13.208], [5.641, 7.363, 8.52], [8.546, 9.056, 5.354], [2.077, 6.843, 11.081], [4.771, 2.083, 7.251], [7.656, 3.997, 5.659], [1.239, 4.422, 9.649], [1.164, 9.407, 5.516], [3.706, 4.853, 7.851], [9.131, 0.048, 5.757], [4.758, 5.006, 9.106], [3.899, 6.18, 6.915], [7.966, 3.526, 10.065], [9.299, 10.493, 7.387], [8.305, 3.457, 11.634], [4.896, 8.55, 12.604], [3.514, 7.034, 10.297], [9.624, 7.906, 7.474], [9.984, 8.435, 10.634], [10.182, 3.73, 14.694], [7.759, 0.85, 12.055], [6.061, 10.02, 8.952], [0.422, 7.996, 5.108], [4.142, -0.194, 10.726], [6.04, 6.445, 11.026], [4.976, 6.491, 9.761], [3.931, 3.467, 7.019], [6.352, 2.299, 7.118], [4.395, 0.877, 6.207], [0.125, 0.099, 5.051], [2.744, 9.601, 5.258], [3.798, 0.136, 17.037], [10.388, -0.031, 12.704], [9.46, 7.758, 5.838], [8.391, 8.269, 10.509], [7.792, 2.586, 6.465], [8.871, 6.288, 5.618], [7.803, 4.841, 12.277], [7.318, 2.384, 12.345], [5.197, 5.193, 13.287], [8.246, 1.367, 5.475], [4.765, 10.118, 12.239], [8.867, 2.793, 7.676], [0.702, 0.967, 11.743], [2.251, 5.004, 8.549], [7.91, 5.144, 7.999], [8.798, 3.94, 15.404], [3.472, 9.816, 8.03], [10.286, 9.576, 9.493], [2.59, 1.775, 17.249], [2.573, 8.786, 15.179], [1.964, 8.951, 22.733], [8.978, 7.14, 17.286], [0.735, -0.25, 14.047], [6.119, 1.927, 18.809], [3.647, 5.487, 18.986], [7.207, 5.453, 22.735], [6.162, 5.48, 19.013], [8.93, 9.057, 18.988], [2.279, 7.2, 20.916], [10.022, 8.956, 22.683], [10.018, 5.46, 22.69], [7.252, 7.008, 13.252], [6.455, 7.152, 17.082], [6.059, 0.203, 22.304], [4.809, 3.71, 20.723], [8.651, 5.456, 21.213], [6.228, 8.929, 18.795], [5.051, 7.21, 18.615], [4.809, 0.203, 20.718], [7.534, 3.705, 20.92], [7.567, 5.551, 17.572], [7.533, 0.204, 20.919], [2.589, 5.337, 15.061], [4.765, 5.463, 22.681], [8.933, 5.425, 19.15], [3.561, 3.655, 17.084], [6.063, 3.704, 22.307], [5.115, 0.133, 18.594], [7.533, 7.205, 20.922], [4.998, 3.718, 18.607], [2.282, 0.203, 20.916], [10.061, 0.204, 20.729], [10.021, 1.954, 22.684], [7.208, 8.955, 22.735], [2.279, 3.707, 20.91], [3.397, 8.952, 21.199], [4.766, 8.956, 22.672], [10.31, 0.132, 18.552], [2.438, 8.903, 17.252], [0.816, 0.202, 22.31], [10.06, 3.707, 20.73], [6.058, 7.204, 22.308], [1.227, 7.231, 16.974], [0.817, 3.703, 22.311], [8.038, 5.444, 15.251], [0.814, 7.202, 22.314], [3.674, 8.908, 19.012], [1.963, 5.449, 22.734], [0.954, 8.915, 18.813], [1.964, 1.956, 22.727], [6.497, 3.783, 17.184], [6.527, 0.176, 17.013], [7.549, 1.872, 17.338], [3.399, 5.454, 21.202], [8.649, 8.955, 21.212], [4.766, 1.955, 22.672], [10.2, 3.725, 18.72], [7.207, 1.954, 22.731], [9.051, 0.303, 16.992], [3.817, 7.177, 16.966], [8.651, 1.954, 21.21], [10.424, 7.147, 18.578], [3.398, 1.956, 21.197], [8.875, 1.991, 19.012], [0.85, 2.184, 18.239], [10.061, 7.201, 20.729], [0.96, 5.214, 18.36], [2.565, 5.586, 17.036], [7.687, 8.903, 17.247], [4.808, 7.203, 20.72], [1.878, 3.181, 12.733], [3.642, 1.923, 19.067], [2.719, 0.138, 14.521], [2.285, 1.922, 15.31], [7.897, 10.018, 9.332], [3.955, 7.153, 14.216], [10.356, 1.416, 15.329], [9.928, 6.921, 14.098], [1.233, 0.096, 17.012], [6.808, 8.331, 11.792], [0.861, 5.131, 13.468], [8.013, 2.521, 15.392], [3.625, 3.385, 14.126], [0.904, 8.244, 14.256], [7.989, 8.358, 15.274], [9.092, 4.005, 17.049]]}, "run_times": ["melt and quench of 2 cells with the learned potential PET-MAD, 64 runs (160 atoms): 2,110 to 10,808 s each on 4 vCPUs (AMD EPYC, Intel Xeon).", "r²SCAN relaxation, 128 runs (160 atoms): 82 to 822 s each on 16 vCPUs (AMD EPYC, Intel Xeon).", "HSE06 single point, 4 runs (160 atoms): 378 to 899 s each on 16 vCPUs (AMD EPYC, Intel Xeon)."]}